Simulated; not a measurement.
{"formula": "Pm2O3", "space_group": "C2/m", "property": "elastic stiffness", "method": {"name": "r²SCAN, from the stresses under strains of about 1% with the atoms relaxed, at 0 K", "program": "our DFT code", "known_error": "In our tests of r²SCAN on semiconductors and insulators without moments, the bulk modulus was typically 6% from the measured one (167 crystals), and the shear modulus 4%, mostly too high (57)."}, "notes": ["The constants are the independent ones, in Voigt's notation, with x along a and y in the plane of a and b.", "The first three moduli are a polycrystal's, as Hill's means of Reuss's and Voigt's bounds, and they give the sound speeds and the Debye temperature. The hydrostatic bulk modulus is a single crystal's, in the limit of zero pressure. The minimum conductivity is Cahill's estimate of what vibrations alone would carry in the same solid fully disordered, at high temperature, and isn't the crystal's.", "An elastically stable crystal can still have unstable vibrations.", "With 4f held in the core, any softening from those electrons' order or their response to a strain is left out. In our tests on 19 such crystals of trivalent lanthanides, eight of them elements, the bulk modulus was typically 4% from the measured one.", "The remaining notes are on the crystal's structure and ground state.", "Pm is calculated as trivalent, with its 4f electrons held in the core, so their moment and levels are left out. Its PAW file is pslibrary's, regenerated with an added f projector that was set by agreement with VASP.", "The gap in r²SCAN is usually too narrow, but the 4f levels that are left out, above all Pr's and Tb's, can really lie inside a wide gap, and make the real one narrower still."], "caution": "The crystal's structure or ground state is in some doubt; see the notes after the results.", "structure": {"cell": {"a": 14.33, "b": 3.651, "c": 8.932, "beta": 99.88}, "sites": [["Pm", "4i", 0.1348, 0, 0.4883], ["Pm", "4i", 0.1903, 0, 0.1378], ["Pm", "4i", 0.4662, 0, 0.1883], ["O", "2a", 0, 0, 0], ["O", "4i", 0.0266, 0, 0.6557], ["O", "4i", 0.297, 0, 0.3737], ["O", "4i", 0.3247, 0, 0.0273], ["O", "4i", 0.371, 0, 0.7148]], "relaxed_in": "r²SCAN", "starting_structure": "a calculated one from the Open Quantum Materials Database"}, "values": {"bulk_modulus_GPa": 138, "shear_modulus_GPa": 57.0, "young_modulus_GPa": 150, "poisson_ratio": 0.32, "elastically_stable": true, "elastic_constants_GPa": {"C11": 168, "C12": 127, "C13": 75.7, "C22": 248, "C23": 98.8, "C33": 271, "C44": 33.7, "C55": 63.5, "C66": 84.6, "C15": 20.1, "C25": 18.6, "C35": -2.2, "C46": 5.4}, "density_g_per_cm3": 7.31, "hydrostatic_bulk_modulus_GPa": 133, "bulk_modulus_bounds_GPa": [133, 143], "shear_modulus_bounds_GPa": [51.8, 62.1], "universal_anisotropy_index": 1.1, "bulk_over_shear_modulus": 2.42, "young_moduli_along_x_y_z_GPa": [98.9, 145, 223], "linear_compressibilities_along_x_y_z_per_TPa": [4.38, 1.1, 2.05], "longitudinal_sound_speed_km_per_s": 5.41, "transverse_sound_speed_km_per_s": 2.79, "mean_sound_speed_km_per_s": 3.13, "debye_temperature_K": 374, "minimum_lattice_thermal_conductivity_W_per_m_K": 0.99}, "measured": ["Measured: density 7.354 g/cm³ (monoclinic).", "Measured: density 7.48 g/cm³ (B-form (monoclinic))."], "ground_state": {"method": "r²SCAN", "program": "our DFT code", "energy_above_hull_meV_per_atom": 11, "magnetic_order_without_4f_moments": "none"}, "notes_on_the_results": {"notes": ["The remaining notes are on the crystal's structure and ground state.", "The crystal lies 11 meV per atom above another structure of this formula, one from the Materials Project in space group Ia-3."]}, "run_times": {"this_property": ["Our DFT code, r²SCAN relaxation in a fixed cell for the elastic constants, 9 runs (15 atoms, 96 k-points): from 10 s (3 steps) to 21 s (5 steps) on 16 vCPUs (AMD EPYC), summing to 2.4 min."]}}